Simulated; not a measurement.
{"series": "CH3OH* → CH2OH* + H* on Ru(0001)", "what_changes": "the layer that covers the face", "about": "These values are gathered from the members' own records, and the series may have further members that aren't given here. A pair of members is compared in the methods that have both. The methods disagree on it if two put it in opposite orders, each by more than any stated margin, and it's otherwise too close to tell if one is within that margin. Signs are counted likewise. A percentage is null where the mean size is within the margin. Agreement between methods doesn't show that they're right.", "quantities": [{"quantity": "the top above the free molecule, in eV", "methods_and_checks": ["Plane-wave PAW DFT. rev-vdW-DF2 made the structures and vibrations, from starts that learned potentials proposed, and r²SCAN+rVV10, optB88-vdW and RPBE are single points on those structures. optB88-vdW is close kin to rev-vdW-DF2, so their agreement shows little. RPBE has no dispersion, so it binds large fragments too weakly, to the slab and to each other. A star marks what is adsorbed. Energies are electronic, with no zero-point energy unless they say so. PET-MAD ran with D3 dispersion. A covered cell keeps its whole layer, and no barrier to getting through that is counted. Against 15 barriers of small molecules on Ru, Rh, Ir and NiAl, derived from measurements (three are those of functionals that match molecular beams, one of them RPBE), the mean absolute error was 0.41 eV (46% of the mean size) in rev-vdW-DF2, 0.50 (55%) in r²SCAN+rVV10, 0.35 (39%) in optB88-vdW and 0.16 (18%) in RPBE. On average rev-vdW-DF2 put the 7 from the gas 0.56 eV (77%) too low, the 5 splittings on the surface 0.29 eV (31%) too low and the 3 recombinations 0.28 eV (22%) too high. In rev-vdW-DF2, 29 differences between them of over 0.2 eV (0.87 on average) were 58% off, and 86% had the right sign. So rev-vdW-DF2 missed our pass mark (0.2 eV and 25%, with differences under 50% off and 85% right in sign). RPBE met it. Trends between faces are barely tested. No measured case had a halogen, a precursor or a large ligand, or was on Mo or a silicide. That check is of clean faces. Among spectators only two values were checked, water's binding among O on Ru and CO's barrier to burning among O on Rh (with 0.44 of a layer, against the measured 0.5), and the mean absolute error was 0.18 eV (20% of the mean size) in rev-vdW-DF2, 0.33 (37%) in r²SCAN+rVV10, 0.18 (21%) in optB88-vdW and 0.27 (30%) in RPBE. These are too few for a pass."], "members": [{"member": "none", "rev-vdW-DF2": -0.1, "r²SCAN+rVV10": -0.27, "optB88-vdW": -0.01, "RPBE": 0.76}, {"member": "cymene*, 1 in the cell, or 0.6 a nm² (cymene is p-cymene, C10H14)", "note": "Its own record lists doubts.", "rev-vdW-DF2": -0.01, "r²SCAN+rVV10": -0.17, "optB88-vdW": 0.06, "RPBE": 0.87}, {"member": "(Cp)*, 2 in the cell, or 1.3 a nm² (Cp is cyclopentadienyl, C5H5)", "note": "Its own record lists doubts.", "rev-vdW-DF2": 0.01, "r²SCAN+rVV10": -0.15, "optB88-vdW": 0.09, "RPBE": 0.95}, {"member": "(EtCp)*, 2 in the cell, or 1.3 a nm² (EtCp is ethylcyclopentadienyl, C7H9)", "note": "Its own record lists doubts.", "rev-vdW-DF2": 0.09, "r²SCAN+rVV10": -0.07, "optB88-vdW": 0.16, "RPBE": 1.03}, {"member": "PhEt*, 2 in the cell, or 1.3 a nm² (PhEt is ethylbenzene, C8H10)", "note": "Its own record lists doubts.", "rev-vdW-DF2": 0.14, "r²SCAN+rVV10": -0.02, "optB88-vdW": 0.2, "RPBE": 1.18}, {"member": "cod*, 2 in the cell, or 1.3 a nm² (cod is 1,5-cyclooctadiene, C8H12)", "note": "Its own record lists doubts.", "rev-vdW-DF2": 0.15, "r²SCAN+rVV10": 0.04, "optB88-vdW": 0.28, "RPBE": 0.99}, {"member": "dmbd*, 2 in the cell, or 1.3 a nm² (dmbd is 2,3-dimethylbutadiene, C6H10)", "note": "Its own record lists doubts.", "rev-vdW-DF2": 0.05, "r²SCAN+rVV10": -0.09, "optB88-vdW": 0.12, "RPBE": 0.97}, {"member": "dmpd*, 2 in the cell, or 1.3 a nm² (dmpd is 2,4-dimethylpentadienyl, C7H11)", "note": "Its own record lists doubts.", "rev-vdW-DF2": 0.04, "r²SCAN+rVV10": -0.12, "optB88-vdW": 0.14, "RPBE": 0.92}, {"member": "hfac*, 2 in the cell, or 1.3 a nm² (hfac is hexafluoroacetylacetonate, C5HO2F6)", "note": "Its own record lists doubts.", "rev-vdW-DF2": -0.44, "r²SCAN+rVV10": -0.58, "optB88-vdW": -0.36, "RPBE": 0.66}, {"member": "(Cp)*, 3 in the cell, or 1.9 a nm² (Cp is cyclopentadienyl, C5H5)", "note": "Its own record lists doubts.", "rev-vdW-DF2": 0.1, "r²SCAN+rVV10": -0.05, "optB88-vdW": 0.18, "RPBE": 1.09}, {"member": "(EtCp)*, 3 in the cell, or 1.9 a nm² (EtCp is ethylcyclopentadienyl, C7H9)", "note": "Its own record lists doubts.", "rev-vdW-DF2": 0.17, "r²SCAN+rVV10": 0.04, "optB88-vdW": 0.2, "RPBE": 1.29}, {"member": "(MeCp)*, 3 in the cell, or 1.9 a nm² (MeCp is methylcyclopentadienyl, C6H7)", "note": "Its own record lists doubts.", "rev-vdW-DF2": 0.05, "r²SCAN+rVV10": -0.09, "optB88-vdW": 0.11, "RPBE": 0.95}, {"member": "chd*, 3 in the cell, or 1.9 a nm² (chd is 1,3-cyclohexadiene, C6H8)", "note": "Its own record lists doubts.", "rev-vdW-DF2": 0.15, "r²SCAN+rVV10": 0.17, "optB88-vdW": 0.15, "RPBE": 1.12}, {"member": "CH2CHCHCH2*, 2 in the cell, or 2.0 a nm²", "note": "Its own record lists doubts.", "rev-vdW-DF2": 0.14, "r²SCAN+rVV10": 0.03, "optB88-vdW": 0.15, "RPBE": 1.06}, {"member": "acac*, 4 in the cell, or 2.5 a nm² (acac is acetylacetonate, C5H7O2)", "note": "Its own record lists doubts.", "r²SCAN+rVV10": 0.28, "optB88-vdW": 0.17, "RPBE": 0.65}, {"member": "CH2CHCH2*, 3 in the cell, or 2.9 a nm²", "note": "Its own record lists doubts.", "rev-vdW-DF2": 0.24, "r²SCAN+rVV10": 0.09, "RPBE": 1.36}, {"member": "PF3*, 3 in the cell, or 2.9 a nm²", "note": "Its own record lists doubts.", "rev-vdW-DF2": -0.22, "r²SCAN+rVV10": -0.38, "optB88-vdW": -0.17, "RPBE": 0.77}, {"member": "tmm*, 3 in the cell, or 2.9 a nm² (tmm is trimethylenemethane, C4H6)", "rev-vdW-DF2": 0.54, "r²SCAN+rVV10": 0.31, "optB88-vdW": 0.65, "RPBE": 1.92}, {"member": "Me-amd*, 5 in the cell, or 3.1 a nm² (Me-amd is N,N'-dimethylacetamidinate, C4H9N2)", "rev-vdW-DF2": 0.49, "r²SCAN+rVV10": 0.25, "optB88-vdW": 0.54, "RPBE": 1.95}, {"member": "C2H5*, 6 in the cell, or 5.9 a nm²", "note": "Its own record lists doubts.", "rev-vdW-DF2": 0.85, "r²SCAN+rVV10": 0.77, "optB88-vdW": 0.86, "RPBE": 1.85}, {"member": "CH3*, 6 in the cell, or 5.9 a nm²", "note": "Its own record lists doubts.", "rev-vdW-DF2": 0.24, "r²SCAN+rVV10": 0.12, "optB88-vdW": 0.17, "RPBE": 1.14}, {"member": "CO*, 6 in the cell, or 5.9 a nm²", "note": "Its own record lists doubts.", "rev-vdW-DF2": -0.27, "r²SCAN+rVV10": -0.43, "optB88-vdW": -0.16, "RPBE": 0.96}, {"member": "Cl*, 6 in the cell, or 5.9 a nm²", "note": "Its own record lists doubts.", "rev-vdW-DF2": -0.01, "r²SCAN+rVV10": -0.13, "optB88-vdW": -0.01, "RPBE": 0.95}, {"member": "O*, 6 in the cell, or 5.9 a nm²", "note": "Its own record lists doubts.", "rev-vdW-DF2": -0.01, "r²SCAN+rVV10": -0.12, "optB88-vdW": 0.08, "RPBE": 0.91}, {"member": "CO*, 10 in the cell, or 9.8 a nm²", "note": "Its own record lists doubts.", "rev-vdW-DF2": 0.1, "r²SCAN+rVV10": -0.07, "optB88-vdW": 0.18, "RPBE": 1.46}, {"member": "F*, 12 in the cell, or 11.8 a nm²", "note": "Its own record lists doubts.", "rev-vdW-DF2": 0.02, "r²SCAN+rVV10": 0.14, "optB88-vdW": 0.11, "RPBE": 1.14}, {"member": "O*, 12 in the cell, or 11.8 a nm²", "note": "Its own record lists doubts.", "rev-vdW-DF2": 0.53, "r²SCAN+rVV10": 0.4, "optB88-vdW": 0.56, "RPBE": 1.37}]}]}